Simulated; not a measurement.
{"formula": "BaRh2B2", "space_group": "I4/mmm", "property": "plasma frequency and Fermi velocity", "method": {"name": "r²SCAN", "program": "The DFT code and BoltzTraP2 26.3.1", "known_error": "In our tests on 28 metals, its plasma frequencies missed the measured ones by 13% in the median and were mostly too high, most of all in the magnets Fe and FeSn, at 1.7 and 2.6 times the measured."}, "notes": ["BoltzTraP2 interpolated the bands from 1391 irreducible k-points. The sums over the Fermi surface are at 300 K, without spin–orbit coupling. The plasma frequency is Drude's, unscreened. All electrons are taken to have one mean free path λ, which isn't calculated. Correlations that make electrons heavier are left out."], "caution": "Some of these results are doubtful; see the notes after them.", "values": {"plasma_frequency_eV": 3.12, "rms_fermi_velocity_1e5_m_per_s": 5.39, "resistivity_times_mean_free_path_1e-16_ohm_m2": 28.7, "lowest_plasma_frequency_eV": 2.39, "highest_plasma_frequency_eV": 3.43, "resistivity_times_mean_free_path_along_best_axis_1e-16_ohm_m2": 24.2, "resistivity_times_mean_free_path_along_worst_axis_1e-16_ohm_m2": 45.2}, "structure": {"cell": {"a": 3.908, "c": 11.454}, "sites": [["Ba", "2a", 0, 0, 0], ["Rh", "4d", 0, 0.5, 0.25], ["B", "4e", 0, 0, 0.3172]], "relaxed_in": "r²SCAN", "starting_structure": "a measured one from the Crystallography Open Database"}, "ground_state": {"method": "r²SCAN", "program": "dft", "energy_above_hull_meV_per_atom": 0, "magnetic_order": "none"}, "notes_on_the_results": {"notes": ["The plasma frequency is 3.43 eV in the ab plane and 2.39 along c, with a root mean square of 3.12.", "The resistivity times λ is 24.2 × 10⁻¹⁶ Ω m² in the ab plane and 45.2 along c, with a harmonic mean of 28.7.", "These figures aren't quite converged: between the two densest k-meshes that were used, the lowest, the middle and the highest plasma frequency differ by 0.05, 0.13 and 0.13 eV, and their root mean square by 4%.", "The remaining notes are on the crystal's structure and ground state.", "Learned potentials relaxed some other structures of this formula and put them higher, and DFT didn't calculate them, so one may still be lower."]}, "run_times": {"this_property": ["r²SCAN single point with band energies, 5 runs (5 atoms, 512 k-points): from 5 s (bands at 87 k-points) to 9 s (bands at 320 k-points) on 4 vCPUs (AMD EPYC), summing to 37 s.", "r²SCAN single point with band energies, 2 runs (5 atoms, 512 k-points): 5 s (bands at 525 k-points) and 18 s (bands at 1,391 k-points) on 16 vCPUs (AMD EPYC).", "BoltzTraP2, band interpolation and Boltzmann transport, 4 runs (5 atoms, 4 bands): from 7 s (525 irreducible k-points) to 17 s (1,391 irreducible k-points) on 4 vCPUs (Intel Xeon), summing to 43 s.", "Together these used 11 vCPU-minutes."]}}